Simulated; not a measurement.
{"formula": "Sc3GaN", "space_group": "Pm-3m", "property": "dilute substitutional solute", "of": {"solute": "Ba"}, "method": {"name": "r²SCAN supercell, relaxed in a fixed cell and corrected for its strain", "program": "dft", "known_error": "In pure non-magnetic metals, plain r²SCAN missed 22 measured heats of solution by 0.13 eV on average and up to 0.5, 32 changes of volume by 0.6 Å³ and up to 3.8, with transition metals' the worst, and 18 bindings with a vacancy by 0.07 eV and up to 0.2, and all three heats at saturation were 0.3 to 0.7 eV too high; no compound was checked."}, "notes": ["One atom of Ba took the place of one of Sc or Ga or N in a supercell of 50 atoms that repeats every 9.8 Å, and the atoms were relaxed in the fixed cell. Each of three unlike sites was calculated.", "Only the kinds of vacancy beside the solute were calculated, and the host's commonest may be another."], "caution": "Some of these results are doubtful; see the notes after them.", "values": {"replaces": "Sc", "heat_of_solution_from_its_element_eV": 3.03, "chemical_potential_of_the_replaced_atom_for_that_heat_from_its_element_eV": -0.72, "heat_of_solution_at_saturation_eV": 3.21, "change_of_volume_Å3_per_solute_atom": 21.2, "strongest_binding_with_a_neighbouring_vacancy_that_is_not_rare_at_that_chemical_potential_eV": 0.59, "that_vacancy_is_of": "Sc"}, "structure": {"cell": {"a": 4.369}, "sites": [["Sc", "3c", 0, 0.5, 0.5], ["Ga", "1a", 0, 0, 0], ["N", "1b", 0.5, 0.5, 0.5]], "relaxed_in": "r²SCAN", "starting_structure": "a calculated one, made by putting other elements into a structure from the Materials Project or the Crystallography Open Database and relaxing it with the learned potential PET-OMat"}, "ground_state": {"method": "r²SCAN", "program": "dft", "energy_above_hull_meV_per_atom": 0, "magnetic_order": "none"}, "notes_on_the_results": {"notes": ["Its heat of solution on Sc is 3.03 eV, counted from bcc Ba (space group Im-3m). That is for the growth of the host that favours the solute most, with a chemical potential, counted from the element at 0 K, of −0.72 eV for Sc, in equilibrium with solid ScGa from the Materials Project and solid ScN from the Materials Project. The heat would be 5.19 eV on Ga and 7.77 eV on N, in the growth that favours each. So those differences needn't be site preferences. The Ba prefers the site of Sc to that of Ga by 3.55 eV where the host is grown poorest in Sc, the site of Sc to that of Ga by 1.45 eV where it is poorest in Ga, and the site of Sc to that of Ga by 1.85 eV where it is poorest in N. At saturation the heat on Sc is 3.21 eV, with chemical potentials, counted from the elements at 0 K, of 0.00 eV for Ba and −0.54 eV for Sc, in equilibrium with elemental Ba, solid Ba₈Ga₇ from the Materials Project and solid ScN from the Materials Project. The higher the heat at saturation, the less dissolves.", "With the Ba on Sc, relaxing moves the nearest atoms: 2 N by 0.29 Å outwards. The Ba stays on the site, and as nearest neighbours has 2 N at 2.48 Å. By the cell's stress and the host's bulk modulus, each atom of Ba would swell the crystal by 21.2 Å³, or 127% of a mean atom's volume. For the fixed cell's strain, 0.13 eV has been taken off its energy there. For a large misfit, larger cells changed the heats by up to 0.2 eV in our three tests, and may change them by more. This state has no moments, and no run started with one on the solute.", "On Ga the Ba would change the volume by +17.2 Å³, ends 0.73 Å off the site, and has 8 Sc at 2.80 to 3.33 Å. On N it would change the volume by +30.7 Å³, ends 1.83 Å off the site, and has 4 Sc at 2.51 to 2.84 Å, 1 N at 2.88 Å and 2 Ga at 2.95 Å.", "Its binding energy with a vacancy of Sc at 3.09 Å is 0.59 eV, so they attract. There the Ba, which is on Sc, moves 0.63 Å towards the empty site, which is 20% of the way. With other neighbours it is 1.13 eV for N at 2.18 Å. Each is counted from the solute and the vacancy in cells of their own, with every cell corrected for its strain. A lone vacancy takes 1.27 eV on Sc and 1.81 eV on N, in the growth for which the heat of solution is given. A kind that takes over 0.3 eV more than the cheapest is rare, and its binding doesn't count. In the cell that gives the binding of 0.59 eV, one Ga lies 5.4 Å away, about as far as the supercell reaches, yet its bond to one Sc, which is 5.4 Å from the defect, goes from 3.09 to 2.98 Å. So the distortion may be that of the defect and its copies together, and a lone one's may differ.", "No site between the atoms was calculated. Each cell was relaxed again after the Ba, or a lone vacancy's neighbour, had been pushed 0.3 Å off its place, so that no symmetry could hold it. That lowered the cell's energy by 0.31 eV for the lone Ba on Ga and 2.38 eV for the lone Ba on N, and the results above are for those forms. A lower form may still have been missed. Zero-point motion and the entropy of vibrations are left out."]}, "run_times": {"this_property": ["Choice of a supercell: 3 s on 16 vCPUs (AMD EPYC).", "r²SCAN single point, 3 runs (5 atoms, 1,800 k-points): 73 to 77 s each on 4 vCPUs (Intel Xeon), summing to 3.8 min.", "r²SCAN single point, 18 runs: from 54 s (50 atoms, 3×3×3 k-mesh, spin-polarised) to 18 min (49 atoms, 180 k-points, spin-polarised) on 16 vCPUs (Intel Xeon), summing to 76 min.", "r²SCAN relaxation in a fixed cell, 24 runs (3×3×3 k-mesh): from 33 s (50 atoms, 4 steps) to 5.9 min (50 atoms, 18 steps) on 16 vCPUs, summing to 44 min.", "Together these used 32 vCPU-hours.", "Its runs, timed or not, include those on the perfect crystal, but not any shared ones behind its elements' energies and its competing phases."]}}